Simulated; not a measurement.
{"formula": "C8H12MgN2O8", "space_group": "P2_1/c", "property": "surface energy and band edges", "of": {"face": "(0 0 1)", "termination": "half a plane of O, with H at 0.52 Å, 2 H at 0.65 Å, O at 0.77 Å, C at 0.88 Å, CHO at 1.19 Å, CH2N at 1.43 Å, MgC2O2 at 1.71 Å, CH2N at 1.99 Å, CHO at 2.23 Å, C at 2.54 Å, O at 2.65 Å, 2 H at 2.77 Å, H at 2.90 Å, 2 O at 3.45 Å and H at 4.01 Å beneath it as cut"}, "method": {"name": "r²SCAN+rVV10 on a slab, with HSE06 for the band edges that are marked so", "program": "dft", "known_error": "In our tests on ten faces, ionisation energies were on average 0.4 eV off in HSE06 and 0.8 in r²SCAN, and up to 1.1 and 1.7 too low (MgO), and seven faces' affinities 0.3 and 0.4 eV off on average, and up to 0.9 and 1.2; the surface energy is untested."}, "notes": ["The band edges are the crystal's own, and leave out the face's states in the gap.", "The cut leaves half of one plane on each side, and a face that ends in a whole plane can have very different values.", "The cut breaks 2.8 Mg–O (2.05 Å) bonds per nm², for the two new faces together.", "The slab is bare and stoichiometric. A learned potential (PET-OMat) chose its cut and starting positions, from which r²SCAN+rVV10 relaxed it, with its middle held. A reconstruction may have been missed.", "The remaining notes are on the crystal's structure and ground state.", "The gap in r²SCAN+rVV10 is typically 20 to 30% too narrow, by our tests."], "values": {"surface_energy_J_per_m2": 0.32, "ionisation_energy_eV": 7.13, "electron_affinity_eV": 2.59, "ionisation_energy_hse06_eV": 7.85, "electron_affinity_hse06_eV": 2.14, "gap_at_face_eV": 3.91, "filled_surface_states_above_valence_top_eV": 0.63, "tensile_surface_stress_averaged_over_directions_N_per_m": 0.2, "outer_atoms_move_out_from_slab_middle_A": {"O": -0.07}}, "structure": {"cell": {"a": 7.603, "b": 9.385, "c": 7.37, "beta": 108.71}, "sites": [["N", "4e", 0.3596, 0.079, 0.5377], ["H", "4e", 0.1446, 0.0865, 0.6534], ["H", "4e", 0.2223, 0.609, 0.9199], ["H", "4e", 0.2561, 0.2508, 0.6514], ["H", "4e", 0.3466, 0.5874, 0.549], ["H", "4e", 0.3374, 0.6137, 0.1705], ["H", "4e", 0.3569, 0.079, 0.039], ["Mg", "2a", 0, 0, 0], ["C", "4e", 0.0521, 0.1892, 0.3808], ["C", "4e", 0.2052, 0.155, 0.5691], ["C", "4e", 0.348, 0.5754, 0.0339], ["C", "4e", 0.4937, 0.1521, 0.5007], ["O", "4e", 0.0301, 0.6936, 0.6343], ["O", "4e", 0.0161, 0.094, 0.2553], ["O", "4e", 0.2896, 0.4995, 0.5748], ["O", "4e", 0.4948, 0.2146, 0.9954]], "relaxed_in": "r²SCAN+rVV10", "starting_structure": "a measured one from the Crystallography Open Database", "slab": {"atoms": 186, "thickness_A": 20.9, "surface_cell": {"a": 7.6, "b": 9.38, "gamma": 90.0}}}, "ground_state": {"method": "r²SCAN+rVV10", "program": "dft", "energy_above_hull_meV_per_atom": 128, "magnetic_order": "none"}, "run_times": {"this_property": ["The learned potential PET-OMat, first guess at the structure, which DFT may not use (62 atoms): 19 s on 4 vCPUs (AMD EPYC).", "The learned potential PET-OMat, screening and relaxations of candidate slabs, 4 runs: from 3.9 min (at most 128 atoms, 1 face) to 12 min (at most 200 atoms, 7 faces) on 16 vCPUs (Intel Xeon), summing to 31 min.", "r²SCAN+rVV10 relaxation in a fixed cell, 5 runs (cell with vacuum): from 76 s (124 atoms, 9 k-points, 8 steps) to 2.5 min (186 atoms, 6 k-points, 10 steps) on 16 vCPUs (Intel Xeon), summing to 8.6 min.", "r²SCAN+rVV10 single point, 10 runs: from 8 s (62 atoms, 3×3×3 k-mesh) to 68 s (186 atoms, 9 k-points, cell with vacuum) on 16 vCPUs (Intel Xeon), summing to 5.1 min.", "r²SCAN+rVV10 single point with band energies, 4 runs: from 7 s (62 atoms, 12 k-points, bands at 1 k-point) to 2.3 min (186 atoms, 9 k-points, bands at 14 k-points, cell with vacuum) on 16 vCPUs (Intel Xeon), summing to 4.8 min.", "HSE06 single point, 3 runs: from 29 s (62 atoms, 12 k-points) to 2.6 min (124 atoms, 4 k-points, cell with vacuum) on 16 vCPUs (Intel Xeon), summing to 4.7 min.", "Together these used 14 vCPU-hours.", "These runs were for 3 cuts of its faces together."]}}